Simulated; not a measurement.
{"formula": "LaBi2Sb2", "space_group": "Cmcm", "property": "Bader charges", "method": {"name": "r²SCAN+rVV10, with Bader's analysis of the density", "program": "our DFT code", "known_error": "In our tests on over 100 crystals, our DFT code's and VASP's mean charges of an element differed by 0.01 e in the median, and by about 0.3 e at most, in perchlorates, where our DFT code's match a calculation with all the electrons."}, "notes": ["Sites are numbered by element in the order of the structure's list, and are given only where an element's atoms differ by 0.05 e or more.", "A Bader charge is not an oxidation state: in a salt it's usually smaller, and in an alloy it also counts how the atoms share the space.", "Our own script averages the atoms' charges, and gives any maximum of the density on a bond between two like atoms of a non-metal or metalloid to those atoms.", "Electrons between the atoms, as in an electride, count as an atom's unless the density has a maximum there.", "The values leave out spin–orbit coupling."], "structure": {"cell": {"a": 4.395, "b": 31.569, "c": 4.542}, "sites": [["La", "4c", 0, 0.1698, 0.25], ["Bi", "4c", 0, 0.5353, 0.25], ["Bi", "4c", 0, 0.9296, 0.25], ["Sb", "4c", 0, 0.359, 0.25], ["Sb", "4c", 0, 0.7504, 0.25]], "relaxed_in": "r²SCAN+rVV10", "starting_structure": "a calculated one from the Alexandria database"}, "values": {"mean_charges_e": {"La": 1.48, "Bi": 0.01, "Sb": -0.75}, "charges_of_unlike_sites_e": {"Sb1": -0.91, "Sb2": -0.59}, "mean_basin_volumes_Å3": {"La": 23.8, "Bi": 33.1, "Sb": 33.8}}, "ground_state": {"method": "r²SCAN+rVV10", "program": "our DFT code", "energy_above_hull_meV_per_atom": 100, "magnetic_order": "none"}, "run_times": {"this_property": ["Our DFT code, r²SCAN+rVV10 single point with Bader charges (10 atoms, 432 k-points): 12 s on 16 vCPUs (AMD EPYC)."]}}